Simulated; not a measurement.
{"formula": "YNiSn", "space_group": "P-62m", "property": "Bader charges", "method": {"name": "r²SCAN, with Bader's analysis of the density", "program": "our DFT code", "known_error": "In our tests on over 100 crystals, our DFT code's and VASP's mean charges of an element differed by 0.01 e in the median, and by about 0.3 e at most, in perchlorates, where our DFT code's match a calculation with all the electrons."}, "notes": ["Sites are numbered by element in the order of the structure's list, and are given only where an element's atoms differ by 0.05 e or more.", "A Bader charge is not an oxidation state: in a salt it's usually smaller, and in an alloy it also counts how the atoms share the space.", "Our own script averages the atoms' charges, and gives any maximum of the density on a bond between two like atoms of a non-metal or metalloid to those atoms.", "Electrons between the atoms, as in an electride, count as an atom's unless the density has a maximum there.", "The values leave out spin–orbit coupling."], "values": {"mean_charges_e": {"Y": 1.6, "Ni": -1.05, "Sn": -0.55}, "charges_of_unlike_sites_e": {"Ni1": -0.78, "Ni2": -1.18}, "mean_basin_volumes_Å3": {"Y": 15.6, "Ni": 19.1, "Sn": 24.8}}, "structure": {"cell": {"a": 7.243, "c": 3.93}, "sites": [["Y", "3f", 0.4078, 0, 0], ["Ni", "1a", 0, 0, 0], ["Ni", "2d", "1/3", "2/3", 0.5], ["Sn", "3g", 0.7442, 0, 0.5]], "relaxed_in": "r²SCAN", "starting_structure": "a calculated one from the Materials Cloud three-dimensional crystals database, as copied in the data set Massive Atomic Diversity"}, "ground_state": {"method": "r²SCAN", "program": "our DFT code", "energy_above_hull_meV_per_atom": 25, "magnetic_order": "none"}, "notes_on_the_results": {"notes": ["The remaining notes are on the crystal's structure and ground state.", "The crystal lies 25 meV per atom above another structure of this formula, a measured one (COD 1523634) in space group Pnma."]}, "run_times": {"this_property": ["Our DFT code, r²SCAN single point with Bader charges (9 atoms, 637 k-points): 34 s on 4 vCPUs (AMD EPYC)."]}}